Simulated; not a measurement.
{"formula": "Na2H4TeO6", "space_group": "C2/c", "property": "electric field gradients and quadrupole couplings", "method": {"name": "r²SCAN+rVV10", "program": "dft", "known_error": "In our tests on 74 crystals, 83 quadrupole couplings of various elements lay typically 10% from the measured ones, and within 25% four times in five, though small ones can be far off."}, "notes": ["The gradients are for atoms at rest. Vzz is the tensor's principal value of largest size. A coupling is the size of eQVzz/h, for the isotope's tabulated quadrupole moment Q (Stone, IAEA, INDC(NDS)-0833, 2021). A site's number counts its element's sites in the structure's order.", "Spin–orbit coupling is left out, which can move the gradients at and beside Te. In our tests it moved some heavy elements' by next to nothing, and Bi's in Bi₂Se₃ by over half.", "Our tests had no ²H. Where water or a CH₃, NH₃ or NH₄ group turns, a measured coupling is an average, and can be far smaller.", "The remaining notes are on the crystal's structure and ground state.", "The gap in r²SCAN+rVV10 is typically 20 to 30% too narrow, by our tests."], "values": {"sites": {"Na1": {"Vzz_1e21_V_per_m2": 0.82, "asymmetry": 0.35, "Vzz_axis": "at 60° to its shortest bond (to O)", "isotope": "23Na", "quadrupole_coupling_size_MHz": 2.07, "highest_NQR_line_MHz": 1.06}, "Na2": {"Vzz_1e21_V_per_m2": 0.78, "asymmetry": 0.5, "Vzz_axis": "at 68° to its shortest bond (to O)", "isotope": "23Na", "quadrupole_coupling_size_MHz": 1.97, "highest_NQR_line_MHz": 1.03}, "H1": {"Vzz_1e21_V_per_m2": 2.99, "asymmetry": 0.14, "isotope": "2H", "quadrupole_coupling_size_MHz": 0.207, "highest_NQR_line_MHz": 0.162}, "H2": {"Vzz_1e21_V_per_m2": 2.83, "asymmetry": 0.13, "isotope": "2H", "quadrupole_coupling_size_MHz": 0.195, "highest_NQR_line_MHz": 0.153}, "Te": {"Vzz_1e21_V_per_m2": 10.8, "asymmetry": 0.68}, "O1": {"Vzz_1e21_V_per_m2": -12.3, "asymmetry": 0.74, "isotope": "17O", "quadrupole_coupling_size_MHz": 7.6, "highest_NQR_line_MHz": 2.1}, "O2": {"Vzz_1e21_V_per_m2": 12.4, "asymmetry": 0.06, "isotope": "17O", "quadrupole_coupling_size_MHz": 7.68, "highest_NQR_line_MHz": 2.3}, "O3": {"Vzz_1e21_V_per_m2": -11.7, "asymmetry": 0.77, "isotope": "17O", "quadrupole_coupling_size_MHz": 7.26, "highest_NQR_line_MHz": 1.99}}}, "structure": {"cell": {"a": 5.781, "b": 10.113, "c": 8.969, "beta": 94.61}, "sites": [["Na", "4e", 0, 0.1374, 0.25], ["Na", "4e", 0, 0.7987, 0.25], ["H", "8f", 0.0555, 0.3474, 0.0263], ["H", "8f", 0.2399, 0.0525, 0.5239], ["Te", "4e", 0, 0.4781, 0.25], ["O", "8f", 0.1202, 0.3321, 0.1308], ["O", "8f", 0.1263, 0.3954, 0.6275], ["O", "8f", 0.202, 0.0345, 0.6286]], "relaxed_in": "r²SCAN+rVV10", "starting_structure": "a calculated one from the Open Quantum Materials Database"}, "ground_state": {"method": "r²SCAN+rVV10", "program": "dft", "energy_above_hull_meV_per_atom": 0, "magnetic_order": "none"}, "run_times": {"this_property": ["r²SCAN+rVV10 single point with electric field gradients (26 atoms, 180 k-points): 12 s on 16 vCPUs (AMD EPYC)."]}}